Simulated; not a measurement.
{"formula": "Ca4MgIn", "space_group": "C2/m", "property": "orbital make-up of the electronic states", "method": {"name": "r²SCAN, with Löwdin's projections of the states", "program": "our DFT code", "known_error": "In our tests on 61 crystals, our DFT code and VASP agreed within 0.05 eV on a centre and 1 point on a share nine times in ten, but another choice of orbitals often changes a share by 10 to 60% of itself, and typically moves a centre by 0.1 eV, or by 0.3 for an early metal's d and 0.7 for a metal's p."}, "notes": ["Our DFT code projects the states on free atoms' orbitals, made orthogonal by Löwdin's method, and our own script averages over energy, so counts and shares are approximate.", "A shell's centre is the mean energy of the middle 80% of its filled states, over all its element's atoms, and its marks are the means around their 10% and 90% points. Its count includes its share of the bonds, so a formally empty shell has one too.", "Energies are from the Fermi level, and states are counted down to −17 eV. A shell may have gaps between its marks, so its centre is a mean and needn't be a level. Weight in a distant band can pull a mark far out, and the centre too.", "Densities of states are of both spins, and are converged to about 5%, except beside narrow peaks and in dips. Those at the Fermi level are averaged over about 0.1 eV, so beside a steep edge they take in its tail.", "The rest of the states lies in shells that aren't named, such as most elements' outer s, or in no orbital, as between the atoms. Most metals' empty p shells aren't projected on, so their neighbours' counts and shares take in part of that weight.", "The empty d shell of Ca is projected on for the shares, and not for the counts.", "The d shell of Ca is wide enough to take in part of the neighbours' states, so its weight at the Fermi level can be too high.", "These states are calculated without spin–orbit coupling, which would split In 5p."], "values": {"filled_shells": {"In 5s": {"electrons_per_atom": 1.7, "centre_eV": -5.21, "lower_mark_eV": -6.3, "upper_mark_eV": -2.1}, "In 5p": {"electrons_per_atom": 3.5, "centre_eV": -1.36, "lower_mark_eV": -3.1, "upper_mark_eV": -0.3}}, "states_at_the_fermi_level_per_eV_per_atom": 0.69, "mean_states_per_eV_per_atom_in_ranges_from_the_fermi_level": {"−1.5 to 0 eV": 0.67, "−0.3 to 0 eV": 0.71, "0 to 0.3 eV": 0.63, "0 to 1.5 eV": 0.9}, "shares_at_the_fermi_level_percent": {"Ca 3d": 58, "In 5p": 13, "In 5s": 1, "the rest": 27}, "states_at_the_fermi_level_per_eV_per_atom_of_its_element": {"Ca 3d": 0.61, "In 5s": 0.033, "In 5p": 0.56}}, "structure": {"cell": {"a": 14.118, "b": 3.874, "c": 7.77, "beta": 106.13}, "sites": [["Ca", "4i", 0.3548, 0, 0.184], ["Ca", "4i", 0.359, 0, 0.6721], ["Mg", "2a", 0, 0, 0], ["In", "2c", 0, 0, 0.5]], "relaxed_in": "r²SCAN", "starting_structure": "a calculated one from the Alexandria database"}, "ground_state": {"method": "r²SCAN", "program": "our DFT code", "energy_above_hull_meV_per_atom": 52, "magnetic_order": "none"}, "notes_on_the_results": {"notes": ["Within 1.5 eV of the Fermi level the density of states, per eV and atom and averaged over about 0.1 eV, is highest (1.41) at +1.10 eV. Within 1.5 eV of the Fermi level it is lowest (0.39) at the lower end of that range."]}, "run_times": {"this_property": ["Our DFT code, r²SCAN single point with density of states, 2 runs (6 atoms, 500 k-points, 2,916-point k-mesh for the density of states): 39 to 41 s each on 16 vCPUs (AMD EPYC).", "Of these, the runs added for the analysis of the shells (methods run: r²SCAN) used 10 vCPU-minutes.", "Of these, the runs added for the analysis of the Fermi level (methods run: r²SCAN) used 11 vCPU-minutes.", "A calculation may also rest on runs that weren't added for it."]}}